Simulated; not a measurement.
{"material": "amorphous SiO₂/largely crystalline HfO₂ with an oxide layer of 75% Ta and 25% B", "family": "dipole layers between amorphous silica and largely crystalline hafnia", "design": {"dopant": "Ta", "codopant": "B", "share": 25}, "added_cations_1e14_per_cm2": {"B": 1.81, "Ta": 5.44}, "method": "Learned potentials made this structure. NEP89 quenched the two films, and PET-MAD relaxed them, and then, with every mass set to 25 u, melted the middle of the stack at 5000 K, held it at 3200 K for 4.5 ps, cooled it to 1400 K in 9 ps and then to 100 K, and relaxed it. r²SCAN at 500 eV (PAW, Γ point, dipole correction) then relaxed it for up to 12 steps, towards 0.12 eV/Å. Atoms tagged 0 stayed where the potentials put them, and those tagged 2 moved as one body. The undoped stacks' and crystalline oxides' values were calculated beforehand in the DFT code, with the same PAW files. A threshold shift is the vacuum step of a blank, which is the same stack with a layer of HfO₂, less this stack's.", "check_against_measurements": "This method missed its check: for six elements, differences between mean shifts were 0.32 V off, where 0.25 was allowed and predicting no change gives 0.44. That supports a large change's direction, and not its size. The other quantities are unchecked.", "limits": "There is no silicon channel, gate metal or fixed charge, and the layer was put at the interface by hand. The potentials have no explicit long-range electrostatics. PET-MAD's energies favour large dipoles more than r²SCAN's do, so it probably exaggerates differences between layers. The slab's free faces can set its gap. The melt's height is fixed by an assumed volume for each oxide, which the added thickness mostly repeats.", "note": "This is one small glass. Its step scatters from glass to glass by 0.6 to 1.2 V, depending on the layer, so only the mean of many is a prediction. A state's shares are as the DFT code divides it among the atoms, and another division would give other shares.", "zero_of_the_shifts": "The blank only adds HfO₂ to HfO₂, which should shift nothing, yet its vacuum step lies 0.26 ± 0.05 V from that of the stack with no layer, for an unknown cause. So the zero of these shifts is unsure by about that much, and those from the blank were mostly more negative than the measured ones. This layer's mean shift is negative from the blank and positive from the stack with no layer, so the calculation doesn't show which way it moves a threshold.", "threshold_shift_of_all_cells_V": {"mean": -0.189, "standard_error": 0.071, "cells": 127, "mean_from_the_stack_with_no_layer": 0.075}, "r2SCAN": {"vacuum_step_hafnia_less_silica_eV": -2.4, "slab_gap_eV": 3.4, "highest_filled_state_shares": {"O": 0.95, "Si": 0.05, "Hf": 0.0, "B": 0.0, "Ta": 0.0}, "lowest_empty_state_shares": {"O": 0.39, "Si": 0.0, "Hf": 0.6, "B": 0.0, "Ta": 0.01}, "threshold_shift_V": 0.504, "largest_force_left_eV_per_angstrom": 0.067, "dopants": {"B": {"effective_coordination_number": 2.94, "oxygen_bond_angstrom": 1.372, "share_of_its_oxygens_on_Si": 0.17, "share_of_its_oxygens_on_Hf": 0.67}, "Ta": {"effective_coordination_number": 4.78, "oxygen_bond_angstrom": 1.922, "share_of_its_oxygens_on_Si": 0.25, "share_of_its_oxygens_on_Hf": 0.68}}, "Si_O_Si_bridges": 41, "oxygens_on_one_Si": 15, "O_O_bonds": 0}, "structure_from_the_learned_potentials": {"cell_angstrom": [10.5, 10.5, 30.0], "elements": "O O O O Si Si O Si Si Si Si O O Si O O O O Si O O O Si O O O Si Si O Si Si Si Si O O O O Si O O O Si O Si O O O O Si O O O O O O Si Si O Si O O O O O Si O O O O Si O O Hf O O O O O O O O O O O O O O Hf O Hf O Hf O O Hf O O O O O Hf Hf O Hf O O O O O Hf O Hf Hf Hf O Hf O Hf O Hf O O O O O O Hf Hf Hf O Hf O O O Hf Hf Hf O O O O Hf Hf O B O Ta Ta O O Ta O O O O O O O O B Ta O O Ta O Ta O O O O", "tags": "11100110101111110100100100100100010101110111101110000011010011101010010111211112112221122211221212112121222222211222121212121112221211212112111211111111111111111111111111", "positions_angstrom": [[1.485, 4.946, 11.587], [2.654, 0.358, 16.439], [3.113, 2.685, 15.315], [1.158, 9.436, 7.557], [10.282, 9.322, 8.363], [7.725, 7.329, 11.928], [3.789, 1.612, 12.928], [3.871, 9.848, 6.871], [0.896, 3.514, 12.226], [7.702, 5.45, 6.823], [4.059, 0.12, 9.775], [7.429, 8.867, 11.529], [1.009, 6.995, 10.161], [10.462, 7.99, 10.891], [5.514, 2.408, 14.767], [9.864, 3.261, 12.07], [6.388, 6.367, 6.623], [5.256, 3.389, 17.279], [8.786, 3.986, 9.216], [4.925, 8.612, 6.701], [10.245, 4.649, 9.548], [4.45, 1.598, 9.193], [5.206, 7.167, 7.384], [9.587, 9.793, 13.983], [5.641, 7.363, 8.949], [8.546, 9.056, 5.783], [6.556, 10.233, 11.657], [4.771, 2.083, 7.679], [7.656, 3.997, 6.088], [1.092, 5.385, 10.023], [1.164, 9.407, 5.945], [3.706, 4.853, 8.279], [9.131, 0.048, 6.186], [4.87, 4.956, 9.455], [3.899, 6.18, 7.344], [8.129, 3.237, 10.477], [9.299, 10.493, 7.816], [8.588, 2.131, 11.698], [5.515, 9.717, 20.344], [7.873, 7.115, 13.549], [9.624, 7.906, 7.903], [6.385, 10.073, 14.83], [4.812, 6.823, 13.811], [10.497, 10.256, 12.728], [5.311, 10.008, 10.603], [0.422, 7.996, 5.537], [2.863, 0.163, 10.868], [6.59, 6.359, 11.23], [5.324, 6.347, 10.205], [3.931, 3.467, 7.448], [6.352, 2.299, 7.547], [4.395, 0.877, 6.636], [0.125, 0.099, 5.48], [2.744, 9.601, 5.686], [1.304, 3.54, 13.795], [4.093, 2.77, 14.015], [9.46, 7.758, 6.267], [0.473, 8.761, 12.205], [7.792, 2.586, 6.894], [8.871, 6.288, 6.047], [7.914, 2.445, 13.223], [9.678, 0.808, 11.834], [9.168, 7.065, 11.209], [8.246, 1.367, 5.904], [2.482, 1.136, 12.092], [8.867, 2.793, 8.105], [1.81, 2.442, 11.429], [2.251, 5.004, 8.978], [7.91, 5.144, 8.428], [1.537, 7.173, 15.496], [3.472, 9.816, 8.459], [10.306, 9.291, 9.937], [1.446, 2.446, 19.084], [8.515, 4.317, 18.752], [1.43, 9.535, 24.518], [7.312, 1.071, 11.255], [8.995, 9.436, 16.788], [5.069, 10.357, 15.67], [7.258, 6.285, 16.967], [6.672, 6.036, 24.52], [3.373, 5.99, 20.747], [9.463, 3.608, 15.286], [1.744, 7.784, 22.701], [9.487, 9.54, 24.468], [9.484, 6.044, 24.475], [5.558, 2.424, 20.504], [7.569, 0.611, 15.339], [5.524, 0.787, 24.089], [4.274, 4.294, 22.508], [8.116, 6.04, 22.998], [1.843, 6.378, 16.878], [4.645, 7.989, 20.425], [4.274, 0.787, 22.503], [7.0, 4.289, 22.705], [9.557, 7.981, 20.428], [6.999, 0.788, 22.704], [6.178, 4.577, 19.439], [4.23, 6.047, 24.466], [0.928, 4.587, 19.503], [10.293, 1.23, 18.432], [5.528, 4.288, 24.092], [4.376, 0.8, 20.245], [6.998, 7.789, 22.707], [4.448, 4.213, 20.41], [1.747, 0.787, 22.7], [9.526, 0.788, 22.514], [9.486, 2.538, 24.469], [6.673, 9.539, 24.52], [1.745, 4.291, 22.695], [2.862, 9.536, 22.984], [4.231, 9.539, 24.457], [9.28, 0.829, 20.295], [2.149, 6.096, 18.799], [0.282, 0.786, 24.095], [9.526, 4.291, 22.515], [5.524, 7.788, 24.093], [3.013, 2.731, 20.603], [0.282, 4.287, 24.096], [10.438, 7.19, 15.315], [0.28, 7.785, 24.099], [8.648, 6.02, 20.836], [1.428, 6.033, 24.519], [3.293, 7.938, 18.881], [1.429, 2.54, 24.512], [5.125, 1.182, 18.354], [0.949, 7.461, 19.774], [6.712, 2.667, 18.745], [2.865, 6.038, 22.987], [8.114, 9.538, 22.997], [4.232, 2.539, 24.457], [9.618, 4.162, 20.416], [6.673, 2.538, 24.516], [3.037, 9.483, 20.911], [4.06, 4.209, 13.227], [8.116, 2.538, 22.995], [8.919, 8.352, 15.031], [2.863, 2.54, 22.982], [2.523, 0.663, 19.144], [8.237, 2.589, 20.791], [9.527, 7.785, 22.514], [0.254, 9.777, 20.284], [4.33, 1.426, 16.499], [6.199, 6.421, 15.261], [4.274, 7.787, 22.504], [4.582, 4.589, 17.315], [1.426, 0.457, 13.125], [8.893, 0.746, 17.035], [7.528, 6.059, 18.784], [8.822, 7.426, 18.719], [0.22, 2.376, 20.626], [3.499, 5.965, 12.928], [2.2, 8.681, 15.468], [7.88, 0.849, 18.764], [1.297, 3.238, 17.209], [6.805, 8.532, 15.298], [10.367, 1.223, 15.798], [2.137, 6.459, 14.124], [6.171, 7.051, 19.669], [8.359, 9.543, 20.904], [2.082, 9.649, 16.431], [0.651, 2.881, 15.495], [3.998, 6.612, 11.196], [1.31, 9.304, 17.542], [7.526, 2.962, 14.924], [4.733, 5.581, 16.414], [1.834, 9.284, 19.342], [3.683, 4.7, 18.432], [6.113, 10.209, 13.242], [7.741, 2.466, 16.864], [6.931, 4.687, 14.686]]}, "structure_after_r2SCAN": {"cell_angstrom": [10.5, 10.5, 30.0], "elements": "O O O O Si Si O Si Si Si Si O O Si O O O O Si O O O Si O O O Si Si O Si Si Si Si O O O O Si O O O Si O Si O O O O Si O O O O O O Si Si O Si O O O O O Si O O O O Si O O Hf O O O O O O O O O O O O O O Hf O Hf O Hf O O Hf O O O O O Hf Hf O Hf O O O O O Hf O Hf Hf Hf O Hf O Hf O Hf O O O O O O Hf Hf Hf O Hf O O O Hf Hf Hf O O O O Hf Hf O B O Ta Ta O O Ta O O O O O O O O B Ta O O Ta O Ta O O O O", "tags": "11100110101111110100100100100100010101110111101110000011010011101010010111211112112221122211221212112121222222211222121212121112221211212112111211111111111111111111111111", "positions_angstrom": [[1.449, 5.007, 11.544], [2.482, 0.561, 16.196], [3.044, 2.925, 15.248], [1.158, 9.436, 7.557], [10.282, 9.322, 8.363], [7.673, 7.372, 11.902], [3.686, 1.773, 12.878], [3.871, 9.848, 6.871], [0.838, 3.57, 12.136], [7.702, 5.45, 6.823], [4.033, 0.133, 9.759], [7.406, 8.908, 11.496], [0.967, 7.032, 10.137], [10.416, 8.013, 10.889], [5.416, 2.569, 14.668], [9.811, 3.29, 12.033], [6.388, 6.367, 6.623], [5.058, 3.57, 17.199], [8.786, 3.986, 9.216], [4.925, 8.612, 6.701], [10.243, 4.65, 9.532], [4.45, 1.598, 9.193], [5.206, 7.167, 7.384], [9.506, 9.902, 13.933], [5.641, 7.363, 8.949], [8.546, 9.056, 5.783], [6.514, 10.264, 11.59], [4.771, 2.083, 7.679], [7.656, 3.997, 6.088], [1.074, 5.427, 9.974], [1.164, 9.407, 5.945], [3.706, 4.853, 8.279], [9.131, 0.048, 6.186], [4.863, 4.953, 9.46], [3.899, 6.18, 7.344], [8.077, 3.279, 10.459], [9.299, 10.493, 7.816], [8.535, 2.157, 11.644], [5.308, 9.965, 20.26], [7.756, 7.215, 13.532], [9.624, 7.906, 7.903], [6.252, 10.217, 14.742], [4.641, 7.026, 13.702], [10.446, 10.313, 12.678], [5.273, 9.991, 10.567], [0.422, 7.996, 5.537], [2.839, 0.21, 10.854], [6.54, 6.384, 11.236], [5.296, 6.36, 10.186], [3.931, 3.467, 7.448], [6.352, 2.299, 7.547], [4.395, 0.877, 6.636], [0.125, 0.099, 5.48], [2.744, 9.601, 5.686], [1.249, 3.623, 13.698], [3.993, 2.956, 13.933], [9.46, 7.758, 6.267], [0.42, 8.799, 12.204], [7.792, 2.586, 6.894], [8.871, 6.288, 6.047], [7.84, 2.513, 13.146], [9.631, 0.844, 11.758], [9.132, 7.082, 11.231], [8.246, 1.367, 5.904], [2.42, 1.215, 12.032], [8.867, 2.793, 8.105], [1.731, 2.492, 11.325], [2.251, 5.004, 8.978], [7.91, 5.144, 8.428], [1.379, 7.343, 15.334], [3.472, 9.816, 8.459], [10.265, 9.31, 9.938], [1.255, 2.706, 18.935], [8.369, 4.605, 18.569], [1.215, 9.826, 24.335], [7.272, 1.096, 11.189], [8.869, 9.632, 16.704], [4.928, 10.522, 15.56], [7.116, 6.476, 16.794], [6.457, 6.328, 24.338], [3.166, 6.267, 20.576], [9.329, 3.865, 15.152], [1.529, 8.076, 22.518], [9.273, 9.831, 24.285], [9.269, 6.335, 24.292], [5.344, 2.681, 20.331], [7.429, 0.756, 15.263], [5.31, 1.078, 23.906], [4.06, 4.585, 22.325], [7.902, 6.331, 22.816], [1.73, 6.595, 16.726], [4.426, 8.248, 20.244], [4.06, 1.078, 22.32], [6.785, 4.58, 22.522], [9.359, 8.262, 20.245], [6.784, 1.079, 22.522], [6.03, 4.803, 19.295], [4.016, 6.338, 24.283], [0.74, 4.856, 19.35], [10.121, 1.498, 18.295], [5.314, 4.58, 23.909], [4.175, 1.044, 20.075], [6.784, 8.08, 22.524], [4.274, 4.476, 20.233], [1.533, 1.078, 22.518], [9.312, 1.079, 22.332], [9.271, 2.829, 24.286], [6.458, 9.83, 24.338], [1.53, 4.582, 22.512], [2.648, 9.827, 22.802], [4.016, 9.83, 24.275], [9.105, 1.102, 20.134], [1.966, 6.345, 18.645], [0.067, 1.078, 23.913], [9.311, 4.582, 22.333], [5.309, 8.079, 23.91], [2.821, 2.998, 20.451], [0.068, 4.578, 23.913], [10.276, 7.308, 15.228], [0.065, 8.076, 23.916], [8.435, 6.298, 20.656], [1.214, 6.324, 24.336], [3.086, 8.224, 18.699], [1.214, 2.831, 24.329], [4.998, 1.344, 18.222], [0.735, 7.735, 19.561], [6.546, 2.884, 18.609], [2.65, 6.329, 22.804], [7.9, 9.83, 22.814], [4.017, 2.83, 24.274], [9.429, 4.438, 20.238], [6.458, 2.829, 24.333], [2.81, 9.772, 20.724], [3.994, 4.384, 13.136], [7.902, 2.829, 22.812], [8.782, 8.5, 14.988], [2.649, 2.831, 22.8], [2.357, 0.935, 18.923], [8.028, 2.872, 20.599], [9.312, 8.076, 22.332], [0.053, 10.043, 20.087], [4.175, 1.584, 16.383], [6.064, 6.588, 15.084], [4.059, 8.078, 22.322], [4.406, 4.784, 17.161], [1.367, 0.53, 13.064], [8.722, 0.94, 16.897], [7.333, 6.31, 18.621], [8.56, 7.74, 18.566], [0.024, 2.661, 20.482], [3.362, 6.107, 12.815], [2.005, 8.862, 15.277], [7.709, 1.077, 18.62], [1.134, 3.488, 17.075], [6.67, 8.688, 15.213], [10.191, 1.435, 15.667], [1.971, 6.596, 13.99], [5.91, 7.268, 19.476], [8.169, 9.823, 20.736], [1.897, 9.86, 16.208], [0.477, 3.09, 15.375], [3.934, 6.692, 11.094], [1.117, 9.565, 17.332], [7.388, 3.146, 14.788], [4.594, 5.735, 16.236], [1.629, 9.558, 19.126], [3.518, 4.964, 18.282], [6.023, 10.305, 13.154], [7.584, 2.682, 16.718], [6.78, 4.847, 14.481]]}, "run_times": ["melt and quench of 2 cells with the learned potential PET-MAD, 64 runs (170 atoms): 2,229 to 7,857 s each on 4 vCPUs (AMD EPYC, Intel Xeon).", "r²SCAN relaxation, 128 runs (170 atoms): 117 to 1,176 s each on 16 vCPUs (AMD EPYC, Intel Xeon).", "HSE06 single point, 4 runs (170 atoms): 427 to 1,407 s each on 16 vCPUs (AMD EPYC, Intel Xeon)."]}